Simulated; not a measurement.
{"formula": "Zr6FeP2", "space_group": "P-62m", "property": "Bader charges", "method": {"name": "r²SCAN, with Bader's analysis of the density", "program": "our DFT code", "known_error": "In our tests on over 100 crystals, our DFT code's and VASP's mean charges of an element differed by 0.01 e in the median, and by about 0.3 e at most, in perchlorates, where our DFT code's match a calculation with all the electrons."}, "notes": ["Sites are numbered by element in the order of the structure's list, and are given only where an element's atoms differ by 0.05 e or more.", "A Bader charge is not an oxidation state: in a salt it's usually smaller, and in an alloy it also counts how the atoms share the space.", "Our own script averages the atoms' charges, and gives any maximum of the density on a bond between two like atoms of a non-metal or metalloid to those atoms.", "Electrons between the atoms, as in an electride, count as an atom's unless the density has a maximum there.", "The remaining notes are on the crystal's structure and ground state.", "r²SCAN puts the magnetic metals Cr, Fe and Co too low in energy beside many of their compounds, so one that has been made can seem unstable, most of all where that element is among its competing phases.", "r²SCAN can give a metal moments that are too large, or that the real one lacks, and can choose the wrong order."], "structure": {"cell": {"a": 7.329, "c": 3.626}, "sites": [["Zr", "3f", 0.4191, 0, 0], ["Zr", "3g", 0.7501, 0, 0.5], ["Fe", "1a", 0, 0, 0], ["P", "2d", "1/3", "2/3", 0.5]], "relaxed_in": "r²SCAN", "starting_structure": "a calculated one from the Alexandria database"}, "values": {"mean_charges_e": {"Zr": 0.99, "Fe": -1.98, "P": -1.98}, "charges_of_unlike_sites_e": {"Zr1": 1.05, "Zr2": 0.93}, "mean_basin_volumes_Å3": {"Zr": 16.8, "Fe": 20.9, "P": 23.6}}, "ground_state": {"method": "r²SCAN", "program": "our DFT code", "energy_above_hull_meV_per_atom": 88, "magnetic_order": "antiferromagnetic"}, "run_times": {"this_property": ["Our DFT code, r²SCAN single point with Bader charges (18 atoms, 336 k-points, spin-polarised): 3.6 min on 16 vCPUs (AMD EPYC)."]}}